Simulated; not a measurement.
{"formula": "AuGaCr4S8", "space_group": "F-43m", "property": "piezoelectric response", "method": {"name": "r²SCAN, from the Berry phases and stresses of strained cells, the Born charges and the vibrations at Γ, at 0 K, with those charges from Berry phases, and with the electronic permittivity in PBEsol+U (U = 2.8 eV on Cr), in its magnetic order and averaged over that order's domains", "program": "dft", "known_error": "In our tests of r²SCAN on three crystals like wurtzite, d₃₃ was 2 to 20% from the measured one, and a soft crystal's coefficients, or those whose electrons' and atoms' parts largely cancel, can be much further off; none of those tests was on a magnet."}, "notes": ["The coefficients are the independent ones of one structural domain, in Voigt's notation, with x along a and y in the plane of a and b. e is for a held strain, and d for a free crystal. Both change sign in the inverted crystal.", "The values leave out spin–orbit coupling.", "The remaining notes are on the crystal's structure and ground state.", "r²SCAN can choose the wrong magnetic order, or give one to a crystal that really has none."], "caution": "Some of these results are doubtful; see the notes after them.", "structure": {"cell": {"a": 10.072}, "sites": [["Au", "4a", 0, 0, 0], ["Ga", "4c", 0.25, 0.25, 0.25], ["Cr", "16e", 0.6279, 0.6279, 0.6279], ["S", "16e", 0.3829, 0.3829, 0.3829], ["S", "16e", 0.8615, 0.8615, 0.8615]], "relaxed_in": "r²SCAN", "starting_structure": "a guess, made by putting other elements into another crystal's structure, and relaxing or resizing it with learned potentials"}, "values": {"largest_longitudinal_e_C_per_m2": 0.14, "largest_longitudinal_d_pC_per_N": 1.6, "largest_shear_d_pC_per_N": 2.7, "size_of_hydrostatic_d_pC_per_N": 0.0, "largest_longitudinal_g_mV_m_per_N": 12.5, "largest_thickness_coupling_k2_percent": 0.1, "largest_shear_thickness_coupling_k2_percent": 0.3, "largest_clamped_film_e31f_C_per_m2": 0.13, "largest_harvesting_figure_GPa": 0.15, "e_C_per_m2": {"e14": -0.12}, "d_pC_per_N": {"d14": -2.7}, "elastic_constants_GPa": {"C11": 141, "C12": 73.8, "C44": 44.9}}, "ground_state": {"method": "r²SCAN", "program": "dft", "energy_above_hull_meV_per_atom": 7, "magnetic_order": "antiferromagnetic"}, "notes_on_the_results": {"notes": ["Perturbation theory here doesn't take r²SCAN with spin, so the electronic permittivity, on which k² and g rest in part, is PBEsol+U's. HSE06 gave no electronic permittivity. The response to a field didn't converge with the k-points of our usual mesh, and no finer one was run. So PBEsol stood in for HSE06, with a U of 2.8 eV on Cr. In our tests PBEsol+U's value was 8 to 34% above HSE06's in seven magnets, and 81% in one with a narrow gap, so it doesn't compare well with another crystal's in HSE06.", "The longitudinal e is largest in size along [111], at −0.14 C/m². Of that, −0.10 comes from the electrons with the atoms held, and −0.04 from the atoms' shifts.", "A plate's most nearly longitudinal thickness vibration has a coupling k² of up to 0.1%, with the plate's normal along [111]. Along it, the static permittivity with the cell held is 14.1, and the stiffness against stretching is 156 GPa. A shear thickness vibration's k² is up to 0.3%, with the normal along [110]. Its motion is along (x, y, z) = (0.00, 0.00, 1.00), with an e of 0.12 C/m² in size and a stiffness at zero field of 44.9 GPa. The static permittivity along that normal is 14.1.", "In a film that its substrate holds in the plane, the transverse coefficient e₃₁,f, which is the charge on its faces for a stretch in the plane, is up to 0.13 C/m² in size, with the film's normal along (x, y, z) = (0.51, 0.51, 0.70). With that normal, e₃₁,f is +0.13 C/m² for a stretch along (x, y, z) = (0.71, −0.71, 0.00), against +0.10 for one across that. Of the +0.13, +0.10 comes from the electrons with the atoms held, and +0.03 from the atoms' shifts. The harvesting figure e₃₁,f²/ε is up to 0.15 GPa, with the normal along (x, y, z) = (0.51, 0.51, 0.70), where the film's relative permittivity is 14.1.", "In size, the largest longitudinal d is 1.6 pC/N, along [111]. The largest voltage coefficient g of a plate with electrodes on its faces, which is d over the free crystal's permittivity, both along its normal, is 12.5 mV m/N, along [111]. The largest shear coefficient of any cut is 2.7 pC/N in size, with the field along [001], and the shear in the plane normal to the field. The crystal isn't polar, so an equal pressure on all sides gives no polarisation.", "For comparison, the crystal was relaxed again and calculated wholly in PBEsol, with a U of 2.8 eV on Cr. Its volume there is 1.2% smaller. Its gap on the k-mesh is then 0.92 eV. That gives a largest longitudinal e of 0.07 C/m² and d of 0.8 pC/N. That relaxation, and any run in PBEsol with phonons or Berry phases, count in this record's times, but not in its values.", "The remaining notes are on the crystal's structure and ground state.", "In its magnetic order, a distortion strains the crystal by up to 0.3%, which is averaged out in the structure that is given.", "Without a U, the gap in r²SCAN of a compound with moments on an open d shell can be several times too narrow."]}, "run_times": {"this_property": ["r²SCAN finite-difference Γ-point phonons with their ground state (28 atoms, 75 k-points, spin-polarised): 19 min on 16 vCPUs (AMD EPYC).", "r²SCAN single point with Berry-phase polarisation, 22 runs (28 atoms, spin-polarised): from 36 s (100 k-points) to 2.3 min (144 k-points) on 16 vCPUs, summing to 32 min.", "HSE06 single point (28 atoms, 3×3×3 k-mesh, spin-polarised): 86 s on 16 vCPUs (AMD EPYC).", "HSE06 DFPT permittivity and Born charges with their ground state (28 atoms, 3×3×3 k-mesh, spin-polarised): 58 min on 32 vCPUs (AMD EPYC).", "PBEsol+U single point, 3 runs (28 atoms, spin-polarised): from 29 s (36 k-points) to 81 s (72 k-points) on 4 vCPUs, summing to 2.8 min.", "PBEsol+U single point (28 atoms, 128 k-points, spin-polarised): 22 s on 16 vCPUs (AMD EPYC).", "PBEsol+U single point with band energies, 4 runs (28 atoms, 72 k-points, spin-polarised): from 20 s (bands at 3 k-points) to 48 s (bands at 45 k-points) on 16 vCPUs (AMD EPYC), summing to 2.3 min.", "PBEsol+U DFPT permittivity and Born charges with their ground state (28 atoms, 75 k-points, further k-points of its own for the field's response, spin-polarised): 4.3 min on 16 vCPUs (AMD EPYC).", "PBEsol+U relaxation (28 atoms, 36 k-points, spin-polarised, 5 steps): 27 s on 16 vCPUs (AMD EPYC).", "PBEsol+U DFPT Γ-point phonons, permittivity and Born charges with their ground state (28 atoms, 75 k-points, further k-points of its own for the field's response, spin-polarised): 7.0 min on 16 vCPUs (AMD EPYC).", "PBEsol+U single point with Berry-phase polarisation, 5 runs (28 atoms, 245 k-points, spin-polarised): 26 to 78 s each on 16 vCPUs (AMD EPYC), summing to 4.5 min.", "Together these used 50 vCPU-hours."]}}